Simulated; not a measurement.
{"formula": "MgCuAgAu", "space_group": "P4/nmm", "property": "plasma frequency and Fermi velocity", "method": {"name": "r²SCAN", "program": "The DFT code and BoltzTraP2 26.3.1", "known_error": "In our tests on 28 metals, its plasma frequencies missed the measured ones by 13% in the median and were mostly too high, most of all in the magnets Fe and FeSn, at 1.7 and 2.6 times the measured."}, "notes": ["BoltzTraP2 interpolated the bands from 369 irreducible k-points. The sums over the Fermi surface are at 300 K, without spin–orbit coupling. The plasma frequency is Drude's, unscreened. All electrons are taken to have one mean free path λ, which isn't calculated. Correlations that make electrons heavier are left out."], "structure": {"origin_choice": 2, "cell": {"a": 3.994, "c": 7.965}, "sites": [["Mg", "2c", 0.25, 0.25, 0.235], ["Cu", "2a", 0.75, 0.25, 0], ["Ag", "2b", 0.75, 0.25, 0.5], ["Au", "2c", 0.25, 0.25, 0.7767]], "relaxed_in": "r²SCAN", "starting_structure": "a calculated one from the Alexandria database"}, "values": {"plasma_frequency_eV": 7.42, "rms_fermi_velocity_1e5_m_per_s": 11.0, "resistivity_times_mean_free_path_1e-16_ohm_m2": 10.2, "lowest_plasma_frequency_eV": 7.38, "highest_plasma_frequency_eV": 7.49, "resistivity_times_mean_free_path_along_best_axis_1e-16_ohm_m2": 10.1, "resistivity_times_mean_free_path_along_worst_axis_1e-16_ohm_m2": 10.2}, "ground_state": {"method": "r²SCAN", "program": "dft", "energy_above_hull_meV_per_atom": 66, "magnetic_order": "none"}, "notes_on_the_results": {"notes": ["The plasma frequency is 7.38 eV in the ab plane and 7.49 along c, with a root mean square of 7.42. On their own k-mesh, these sums have 0.28 states per eV and atom at the Fermi level.", "The resistivity times λ is 10.2 × 10⁻¹⁶ Ω m² in the ab plane and 10.1 along c, with a harmonic mean of 10.2."]}, "run_times": {"this_property": ["r²SCAN single point with band energies, 2 runs (8 atoms, 384 k-points): 22 s (bands at 65 k-points) and 25 s (bands at 165 k-points) on 4 vCPUs (Intel Xeon).", "r²SCAN single point with band energies, 3 runs (8 atoms, 384 k-points): from 6 s (bands at 369 k-points) to 13 s (bands at 320 k-points) on 16 vCPUs, summing to 30 s.", "BoltzTraP2, band interpolation and Boltzmann transport, 3 runs (8 atoms, 5 bands): from 16 s (65 irreducible k-points) to 18 s (369 irreducible k-points) on 4 vCPUs (AMD EPYC), summing to 51 s.", "Together these used 15 vCPU-minutes."]}}